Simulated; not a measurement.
{"step": "Cu(cod)* → Cu* + cod*", "abbreviations": {"cod": "1,5-cyclooctadiene, C8H12"}, "face": "η₂-CuAl(001)", "about": "Part of a network of reactions for the thermal atomic layer deposition of CuAl on itself. The slab was cut from the crystal at rev-vdW-DF2's lattice (a = 12.064, b = 4.085, c = 6.914 Å), and is 11.3 Å thick, with its lowest 70% of atoms held and Al and Cu outermost. That cell is monoclinic, with β = 124.9°. In rev-vdW-DF2 it had the lowest surface energy of 43 endings of 6 low-index faces that aren't polar, each in its smallest cell, at chemical potentials midway between those of the film's equilibria with its two neighbouring solids. In rev-vdW-DF2's tests of this slab with Cl, CO and an adatom, a finer k-mesh than the energies' moved an energy of adsorption by up to 0.02 eV (1.6%), a wider cell (where the site was the same) by 0.01 eV (1.1%), and more held layers by 0.05 eV (3.6%), where the percentages are of those energies' mean size. The film is taken to be this form of the crystal, though it may grow in another, or be amorphous.", "method": "Plane-wave PAW DFT in our DFT code. rev-vdW-DF2 made the structures and vibrations, from starts that learned potentials proposed, and r²SCAN+rVV10, optB88-vdW and RPBE are single points on those structures. optB88-vdW is close kin to rev-vdW-DF2, so their agreement shows little, and RPBE has no dispersion, so it binds large fragments too weakly. A star marks what is adsorbed. Each fragment is alone in its cell on a clean face, where a film that grows is crowded and rough. Energies are electronic, with no zero-point energy unless they say so. The slab is Al60Cu55, with its lowest 80 atoms held, in a cell of 1.23 nm² by 30 Å, with a dipole correction. Its k-mesh is 2×2 shifted for structures and 3×3 shifted for energies, which are extrapolated from a Gaussian smearing of 0.2 eV. Each energy had a search for lower electronic states. rev-vdW-DF2's also tested for a magnet, and the other methods have spin only where it found one. Wavenumbers are with the slab held still, so by the reduced mass the stretch of a bond to one of its atoms is too low, by up to about half where that atom is much the lighter. Reactants and products are each at their lowest found, and apart, from runs that aren't among those timed here. Atoms count as bonded within 1.22 times the sum of their covalent radii plus 0.1 Å, and hollows of different stacking aren't told apart.", "search": "The learned potential PET-MAD began 64 scans, and refined the lowest, which it also tried at 24 other places. Another learned potential climbed from 32 copies of the lowest tops. DFT tried 3 of the lowest paths, and a lower one may exist. Moves between sites and conformers are taken to be faster than the step. One calculator jumped between all these structures, which is the likely cause of any warning on its trajectory's energy.", "known_errors": ["Against 15 barriers of small molecules on Ru, Rh, Ir and NiAl, derived from measurements (three are those of functionals that match molecular beams, one of them RPBE), the mean absolute error was 0.41 eV (46% of the mean size) in rev-vdW-DF2, 0.50 (55%) in r²SCAN+rVV10, 0.35 (39%) in optB88-vdW and 0.16 (18%) in RPBE. On average rev-vdW-DF2 put the 7 from the gas 0.56 eV (77%) too low, the 5 splittings on the surface 0.29 eV (31%) too low and the 3 recombinations 0.28 eV (22%) too high. In rev-vdW-DF2, 29 differences between them of over 0.2 eV (0.87 on average) were 58% off, and 86% had the right sign. So rev-vdW-DF2 missed our pass mark (0.2 eV and 25%, with differences under 50% off and 85% right in sign). RPBE met it. Trends between faces are barely tested. No measured case had a halogen, a precursor or a large ligand, or was on Mo or a silicide.", "In all 26 whole reactions that were checked against tabulated enthalpies (of metal halides, carbonyls and RuO₄), all four methods put the way from the gaseous precursor to the film too far uphill, by a mean 1.6 to 1.9 eV a molecule (47% to 57% of the mean size). Their spread doesn't show this error, and how it's shared among the steps is unknown.", "A random 162 steps were searched again on PET-MAD alone, about three times as hard and from another seed. In rev-vdW-DF2 its top was over 0.1 eV lower (about 14% of a typical barrier) in 24, and that much higher in 11. Only 10 of the lower ones were converged saddles that lead to the products, and those were at most 0.5 eV lower.", "As a test of the program alone, VASP made r²SCAN+rVV10 single points on the same structures for 1099 steps of smaller fragments without spin. Its barriers differed from our DFT code's by a mean 0.004 eV (0.6% of their mean size), and by at most 0.03."], "outcome": "The top is a saddle that was converged on DFT's forces, with a negative curvature along its mode. DFT relaxations from its two sides gave the structures before and after it. Those could stop at 0.05 eV/Å, so either may be a shelf and no true minimum.", "top_above_the_reactants_eV": {"rev-vdW-DF2": 0.94, "r²SCAN+rVV10": 1.47, "optB88-vdW": 0.7, "RPBE": 0.56, "range": "0.91 eV, 99% of their mean size (0.77 eV without RPBE)"}, "reaction_energy_eV": {"rev-vdW-DF2": 0.15, "r²SCAN+rVV10": 0.62, "optB88-vdW": -0.08, "RPBE": -0.13, "range": "0.75 eV, 306% of their mean size (0.70 eV without RPBE)", "signs": "differ"}, "rates": {"about": "By transition-state theory, at kT/h over the highest in free energy of the top and the two sides, with no tunnelling, diffusion or count of equivalent paths. Where two fragments meet, a constant is per site, and is to be multiplied by both coverages. The adsorbate's atoms vibrate harmonically on a rigid slab, with imaginary modes and those under 50 cm⁻¹ raised to that, which understates the entropy of what is loosely bound.", "°C": [200, 300, 400], "forward": {"rev-vdW-DF2_zero_point_change_to_the_top_eV": -0.02, "rev-vdW-DF2_prefactor_over_the_top_at_300_°C_per_s": "9.1e+12", "log10_rate_constant_per_s": {"rev-vdW-DF2": [3.1, 4.8, 6.1], "r²SCAN+rVV10": [-2.5, 0.2, 2.2], "optB88-vdW": [5.7, 7.0, 7.9], "RPBE": [7.2, 8.2, 8.9], "range": [9.7, 8.0, 6.7], "range_without_RPBE": [8.2, 6.8, 5.7]}}, "backward": {"rev-vdW-DF2_zero_point_change_to_the_top_eV": -0.01, "rev-vdW-DF2_prefactor_over_the_top_at_300_°C_per_s": "5.5e+12", "log10_rate_constant_per_s": {"rev-vdW-DF2": [4.4, 5.9, 6.9], "r²SCAN+rVV10": [3.8, 5.4, 6.5], "optB88-vdW": [4.5, 6.0, 7.0], "RPBE": [5.5, 6.8, 7.7], "range": [1.7, 1.4, 1.2], "range_without_RPBE": [0.7, 0.6, 0.5]}}}, "in_rev-vdW-DF2": {"apart": {"Cu(cod)*": "Cu to 3 Al and 2 Cu; C to 1 Al (×2)", "Cu*": "Cu to 3 Al and 2 Cu", "cod*": "C to 1 Al (×2)"}, "along_the_path": {"before": {"eV_against_the_top_on_the_structures_mesh": -0.57, "parting_Cu1–C4_Å": 2.2, "bonded": "Cu to 2 Al and 1 Cu; C to 1 Al (×2)"}, "top": {"eV_against_the_top_on_the_structures_mesh": 0.0, "parting_Cu1–C4_Å": 4.13, "bonded": "Cu to 1 Al and 1 Cu; C to 1 Al (×2)"}, "after": {"eV_against_the_top_on_the_structures_mesh": -0.67, "parting_Cu1–C4_Å": 5.88, "bonded": "Cu to 3 Al and 2 Cu; C to 1 Al (×2)"}}, "at_the_top": {"bonds_to_the_slab_Å": {"Cu1–Cu(s)": [2.32], "Cu1–Al(s)": [2.43], "C12–Al(s)": [2.05], "C14–Al(s)": [2.04]}, "own_bonds_Å": {"C2–C4": 1.34, "C4–C6": 1.51, "C6–C9": 1.55, "C9–C12": 1.53, "C12–C14": 1.54, "C14–C16": 1.55, "C2–C19": 1.5, "C16–C19": 1.53}, "bader_charge_e": -1.63, "bader_charges_e": {"Cu1": -0.32, "C2": -0.04, "C4": -0.04, "C6": 0.05, "C9": 0.03, "C12": -0.56, "C14": -0.59, "C16": 0.04, "C19": 0.05}, "work_function_eV": {"clean": 4.09, "with_it": 4.18}, "d_band_centre_of_the_bonded_atoms_when_clean_eV": -3.45, "largest_move_of_a_slab_atom_Å": 0.55, "wavenumbers_cm-1": "39i 32 50 84 89 97 143 168 192 213 252 301 320 326 390 474 540 621 672 696 754 807 822 861 891 934 959 967 976 981 1016 1038 1051 1089 1128 1180 1184 1214 1241 1264 1270 1286 1300 1311 1340 1384 1395 1412 1431 1465 1659 2735 2835 2846 2867 2889 2907 2911 2947 2966 2991 3014 3038", "structure_Å": "Cu1 0.00 0.00 1.87; C2 1.37 3.56 4.66; H3 0.35 3.86 4.92; C4 1.68 2.27 4.88; H5 0.88 1.64 5.27; C6 2.98 1.54 4.63; H7 3.85 2.16 4.87; H8 3.01 0.68 5.32; C9 3.12 0.97 3.19; H10 3.77 0.08 3.22; H11 2.11 0.59 2.90; C12 3.64 1.92 2.10; H13 4.74 2.04 2.23; C14 3.00 3.31 2.04; H15 1.90 3.16 2.09; C16 3.40 4.26 3.20; H17 3.85 5.20 2.82; H18 4.20 3.80 3.80; C19 2.21 4.67 4.09; H20 1.54 5.31 3.49; H21 2.57 5.32 4.91; Al(s) -1.53 0.27 0.01; Cu(s) 1.01 0.54 -0.15; Al(s) 3.52 0.93 0.31; Al(s) 3.24 4.26 0.26"}}, "run_times": ["a search for a fragment's poses with the learned potential PET-MAD (136 atoms): 1,245 s on 16 vCPUs (Intel Xeon).", "a search for a step's saddles with the learned potential PET-MAD (136 atoms): 3,359 s on 16 vCPUs (AMD EPYC).", "rev-vdW-DF2 search for a saddle and its ends in our DFT code, with the learned potential PET-MAD choosing the steps, 2 runs (136 atoms): 901 to 1,967 s each on 16 vCPUs (AMD EPYC, Intel Xeon).", "rev-vdW-DF2 relaxation of a slab in our DFT code (115 atoms): 109 s on 16 vCPUs (Intel Xeon).", "rev-vdW-DF2 single point on a slab in our DFT code, with a search for lower electronic states, 3 runs (115 to 136 atoms): 36 to 1,418 s each on 16 vCPUs (AMD EPYC, Intel Xeon).", "r²SCAN+rVV10 single point on a slab in our DFT code, with a search for lower electronic states, 2 runs (115 to 136 atoms): 228 to 369 s each on 16 vCPUs (AMD EPYC, Intel Xeon).", "optB88-vdW single point on a slab in our DFT code, with a search for lower electronic states, 2 runs (115 to 136 atoms): 85 to 135 s each on 16 vCPUs (AMD EPYC, Intel Xeon).", "RPBE single point on a slab in our DFT code, with a search for lower electronic states, 2 runs (115 to 136 atoms): 80 to 85 s each on 16 vCPUs (AMD EPYC, Intel Xeon).", "searches for saddles and their ends with a learned potential, and not DFT (136 atoms): 22 s on one shared H100.", "rev-vdW-DF2 force constants of an adsorbate by finite differences in our DFT code, 4 runs (136 atoms): 785 to 1,671 s each on 16 vCPUs (AMD EPYC, Intel Xeon)."]}